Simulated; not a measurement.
{"formula": "SmAlO3", "space_group": "Pnma", "property": "the elastic constants, and the bulk, shear and Young's moduli, in a hybrid", "method": {"name": "small strains in a hybrid, starting from the crystal as relaxed in PBE0", "program": "dft", "run_in": "PBE0", "as_run": ["The DFT code strained the relaxed crystal in PBE0. Its stresses are corrected for a coarse k-mesh by runs of r²SCAN."], "in_general": "The crystal is strained slightly along each independent direction, in the hybrid that relaxed it and its own magnetic order. Each cell's atoms are relaxed on a coarse k-mesh, and r²SCAN's change of stress on a fine one corrects for that, except in a magnetic or correlated insulator, or where a strain nearly closes r²SCAN's gap. The moduli are Hill's means at 0 K. The DFT code relaxes the crystal and each strained cell's atoms, and gives the stresses. Our own scripts combine them and fit the constants.", "caveats": ["Our PAW files hold the 4f electrons of Sm in the core, as those of a trivalent ion, so its 4f moments and levels are left out unless a method treats that shell by name."]}, "notes": ["The DFT code strained the relaxed crystal in PBE0. Its stresses are corrected for a coarse k-mesh by runs of r²SCAN."], "values": {"bulk_modulus_in_GPa": 198, "shear_modulus_in_GPa": 124, "Young's_modulus_in_GPa": 307}, "structure": {"cell": {"a": 5.298, "b": 7.461, "c": 5.272}, "sites": [["Sm", "4c", 0.0332, 0.25, 0.4922], ["Al", "4a", 0, 0, 0], ["O", "4c", 0.4881, 0.25, 0.5689], ["O", "8d", 0.2201, 0.5368, 0.7209]], "relaxed_in": "PBE0", "starting_structure": "a measured one from the Crystallography Open Database"}, "notes_on_the_results": {"notes": ["Elastic constants in GPa (atoms relaxed under strains of about 1%, x along a and y in the plane of a and b): C₁₁ = 303, C₁₂ = 113, C₁₃ = 115, C₂₂ = 341, C₂₃ = 152, C₃₃ = 403, C₄₄ = 150, C₅₅ = 103, C₆₆ = 156.", "A polycrystal, by Hill's mean: bulk modulus 198 GPa, shear modulus 124 GPa, Young's modulus 307 GPa, Poisson's ratio 0.24.", "Held at the hybrid's lattice and not its own, and with its atoms relaxed, r²SCAN gives a bulk modulus of 201 GPa and a shear modulus of 125 GPa."]}, "run_times": {"this_calculation": ["r²SCAN relaxation in a fixed cell for the elastic constants, 7 runs (20 atoms, 96 k-points): from 15 s to 36 s (both of those: 5 steps) on 16 vCPUs, summing to 2.1 min.", "PBE0 relaxation in a fixed cell for the elastic constants, 6 runs (20 atoms, 3×3×3 k-mesh, 4 steps): 81 s to 2.1 min each on 16 vCPUs, summing to 9.7 min.", "r²SCAN single point for the elastic constants, 12 runs (20 atoms): from 4 s (3×3×3 k-mesh) to 14 s (96 k-points) on 4 vCPUs, summing to 93 s.", "Together these used 3.3 vCPU-hours."]}}